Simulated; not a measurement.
{"formula": "Cu2MnGeTe2S2", "space_group": "Fmm2", "property": "orbital make-up of the electronic states", "method": {"name": "r²SCAN, with Löwdin's projections of the states", "program": "our DFT code", "known_error": "In our tests on 61 crystals, our DFT code and VASP agreed within 0.05 eV on a centre and 1 point on a share nine times in ten, but another choice of orbitals often changes a share by 10 to 60% of itself, and typically moves a centre by 0.1 eV, or by 0.3 for an early metal's d and 0.7 for a metal's p."}, "notes": ["Our DFT code projects the states on free atoms' orbitals, made orthogonal by Löwdin's method, and our own script averages over energy, so counts and shares are approximate.", "A shell's centre is the mean energy of the middle 80% of its filled states, over all its element's atoms, and its marks are the means around their 10% and 90% points. Its count includes its share of the bonds, so a formally empty shell has one too.", "Energies are from the valence-band top, and states are counted down to −12 eV, or −17 for Ge 4s, Ge 4p, Te 5s, Te 5p and S 3p. A shell may have gaps between its marks, so its centre is a mean and needn't be a level. Weight in a distant band can pull a mark far out, and the centre too.", "The shares of the highest filled and the lowest empty state are means over any states that are degenerate with them. Those within 0.3 eV can differ, since a flatter band nearby can outweigh that state.", "The rest of the states lies in shells that aren't named, such as most elements' outer s, or in no orbital, as between the atoms. Most metals' empty p shells aren't projected on, so their neighbours' counts and shares take in part of that weight.", "These states are calculated without spin–orbit coupling, which would split Te 5p.", "The remaining notes are on the crystal's structure and ground state.", "r²SCAN can choose the wrong magnetic order, or give one to a crystal that really has none."], "caution": "The crystal's structure or ground state is in some doubt; see the notes after the results.", "values": {"filled_shells": {"Cu 3d": {"electrons_per_atom": 9.8, "centre_eV": -2.33, "lower_mark_eV": -3.9, "upper_mark_eV": -1.2}, "Mn 3d": {"electrons_per_atom": 5.4, "centre_eV": -3.59, "lower_mark_eV": -4.9, "upper_mark_eV": -1.9}, "Ge 4s": {"electrons_per_atom": 1.4, "centre_eV": -10.18, "lower_mark_eV": -14.8, "upper_mark_eV": -5.4}, "Ge 4p": {"electrons_per_atom": 2.3, "centre_eV": null, "lower_mark_eV": null, "upper_mark_eV": -2.1}, "Te 5s": {"electrons_per_atom": 1.8, "centre_eV": -11.71, "lower_mark_eV": -12.5, "upper_mark_eV": -6.8}, "Te 5p": {"electrons_per_atom": 4.6, "centre_eV": -3.22, "lower_mark_eV": -5.7, "upper_mark_eV": -0.7}, "S 3p": {"electrons_per_atom": 4.8, "centre_eV": -4.41, "lower_mark_eV": -6.5, "upper_mark_eV": -1.4}}, "shares_within_0.3_eV_of_the_valence_band_top_percent": {"Te 5p": 55, "Cu 3d": 27, "S 3p": 8, "Mn 3d": 6, "Ge 4p": 1, "the rest": 3}, "shares_within_0.3_eV_of_the_conduction_band_bottom_percent": {"Te 5p": 25, "Mn 3d": 21, "Ge 4s": 20, "S 3p": 16, "Cu 3d": 6, "Ge 4p": 2, "Te 5s": 1, "the rest": 11}, "shares_of_the_highest_filled_state_percent": {"Te 5p": 70, "Cu 3d": 26, "S 3p": 1, "Mn 3d": 1, "the rest": 3}, "shares_of_the_lowest_empty_state_percent": {"Te 5p": 21, "Ge 4s": 21, "Mn 3d": 12, "S 3p": 11, "Te 5s": 6, "Cu 3d": 4, "Ge 4p": 1, "the rest": 25}}, "structure": {"cell": {"a": 8.095, "b": 8.122, "c": 11.183}, "sites": [["Cu", "8b", 0.25, 0.25, 0], ["Mn", "4a", 0, 0, 0.1909], ["Ge", "4a", 0, 0, 0.7198], ["Te", "8c", 0, 0.246, 0.3574], ["S", "8d", 0.2284, 0, 0.5955]], "relaxed_in": "r²SCAN", "starting_structure": "a calculated one from the Open Quantum Materials Database"}, "ground_state": {"method": "r²SCAN", "program": "our DFT code", "energy_above_hull_meV_per_atom": 84, "magnetic_order": "antiferromagnetic"}, "notes_on_the_results": {"notes": ["Part of Ge 4p lies far down, among the s bands, which pull its lower mark down to −13.2 eV, and can pull its centre too, which comes out at −6.03 eV, so neither is given as a value.", "The remaining notes are on the crystal's structure and ground state.", "Without a U, the gap in r²SCAN of a compound with moments on an open d shell can be several times too narrow."]}, "run_times": {"this_property": ["Our DFT code, r²SCAN single point with density of states (16 atoms, 90 k-points, 594-point k-mesh for the density of states, spin-polarised): 5.7 min on 16 vCPUs (AMD EPYC)."]}}